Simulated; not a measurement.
{"material": "amorphous Ga₀.₈Si₀.₂O₁.₁₆N₀.₂₉ on monolayer MoTe₂", "family": "amorphous insulators on monolayer channels", "design": {"channel": "MoTe2", "host": "Ga", "guest": "Si", "share": 0.2, "nitrogen": 0.2}, "what": "one cell of amorphous Ga₀.₈Si₀.₂O₁.₁₆N₀.₂₉", "formula": "Ga41N15O59Si10", "method": "Quenched from the melt with the learned potential PET-MAD, which also gave the vibrations, and relaxed with its cell in r²SCAN (our DFT code). The gap with vibrations is from one snapshot, so its difference from the gap at rest is noisy. A gap is at Γ. It passes over one filled level for every 20 anions, and up to as many empty ones that are spread over fewer than ten atoms. The optical permittivity is from r²SCAN in VASP.", "check_against_measurements": {"summary": "This method failed its check, against 20 barriers for holes by photoemission on MoS₂ and WS₂ of one or more layers. A change of insulator was 1.31 eV off (root mean square), where 0.5 was allowed and predicting no change gives 1.28. The values were 1.0 eV off, and the worst, one each of TiO₂ and ZnO, 2.5 eV. Three changes of channel on silica were 0.95 eV off, against 0.57. Six conduction edges by internal photoemission were from 0.4 eV too low to 1.4 eV too high. These figures are from before hydrogen was tethered to the anions in the melt. The channel's gap, which the barrier for electrons subtracts, is unchecked, as are the density, the permittivity and the bonds.", "properties": {}}, "caveats": ["By our own rule, a cell is partly crystallised if its cations' strongest Bragg peak is over half a perfect crystal's. Glassy ones have 0.15 to 0.4 of it, and some lie between.", "The hybrid's gaps of these glasses can miss those of real films by about 2 eV either way. Silica's is 9.9 eV against a measured 8.9 (Afanas'ev and Stesmans, 2000)."], "quench_ps": 14.4, "partly_crystallised": false, "density_g_cm3": 4.248, "optical_permittivity_zz": 3.359, "gap_ev": {"r2scan": 2.332, "hse06": 3.328, "dielectric_dependent_pbe0": 4.499, "dielectric_dependent_pbe0_with_vibrations": 4.343}, "cations": {"Ga": {"anions_around": 4.098, "median_bond_angstrom": 1.878}, "Si": {"anions_around": 4.0, "median_bond_angstrom": 1.659}}, "largest_force_left_ev_angstrom": 0.033, "structure_from_learned_potential": {"lattice_angstrom": [[11.925, 0.0, 0.0], [0.0, 11.925, 0.0], [0.0, 0.0, 11.925]], "sites_fractional": [["O", 0.3387, 0.6018, 0.188], ["O", 0.1779, 0.0686, 0.5777], ["O", 0.4746, 0.7988, 0.635], ["O", 0.4948, 0.2393, 0.6713], ["Ga", 0.126, 0.2437, 0.7297], ["Si", 0.9435, 0.0356, 0.3681], ["Ga", 0.9881, 0.461, 0.6482], ["Ga", 0.6522, 0.2239, 0.258], ["O", 0.3948, 0.4321, 0.808], ["O", 0.253, 0.8746, 0.642], ["Ga", 0.8647, 0.7772, 0.9671], ["Si", 0.0105, 0.6585, 0.5397], ["Si", 0.7276, 0.1543, 0.491], ["O", 0.5708, 0.4742, 0.5848], ["O", 0.1483, 0.321, 0.4273], ["O", 0.9119, 0.3761, 0.7596], ["O", 0.5472, 0.4371, 0.362], ["Ga", 0.7916, 0.4037, 0.4242], ["Ga", 0.2001, 0.5987, 0.2668], ["Ga", 0.2085, 0.3453, 0.2846], ["O", 0.9908, 0.9311, 0.7001], ["Ga", 0.9605, 0.3367, 0.9012], ["Ga", 0.0471, 0.1184, 0.9301], ["Ga", 0.0214, 0.4216, 0.4026], ["N", 0.1391, 0.0158, 0.8569], ["Ga", 0.7806, 0.1049, 0.9259], ["Ga", 0.5683, 0.3577, 0.1001], ["Ga", 0.6318, 0.9497, 0.3629], ["N", 0.4908, 0.2748, 0.2179], ["O", 0.0437, 0.0766, 0.0798], ["O", 0.4883, 0.8809, 0.3878], ["N", 0.9107, 0.3841, 0.5262], ["O", 0.8433, 0.1014, 0.4401], ["Ga", 0.8841, 0.2677, 0.6394], ["O", 0.3443, 0.452, 0.573], ["Si", 0.2708, 0.9762, 0.5551], ["O", 0.1252, 0.5211, 0.8363], ["O", 0.9088, 0.7018, 0.465], ["Ga", 0.4671, 0.3937, 0.6623], ["Si", 0.593, 0.835, 0.9606], ["O", 0.2514, 0.8666, 0.0213], ["N", 0.7981, 0.0356, 0.0553], ["O", 0.2808, 0.6449, 0.683], ["Ga", 0.639, 0.2352, 0.7335], ["Ga", 0.6755, 0.9834, 0.1274], ["Ga", 0.3799, 0.133, 0.6929], ["Ga", 0.1225, 0.1042, 0.2115], ["O", 0.2292, 0.2206, 0.1983], ["Ga", 0.8524, 0.3744, 0.1533], ["O", 0.2722, 0.2452, 0.6761], ["O", 0.1024, 0.2619, 0.8821], ["O", 0.3687, 0.0926, 0.0388], ["O", 0.4281, 0.2648, 0.4447], ["O", 0.2568, 0.9087, 0.4341], ["O", 0.7101, 0.5481, 0.434], ["O", 0.3498, 0.8094, 0.2334], ["N", 0.5217, 0.4735, 0.0073], ["O", 0.1164, 0.4686, 0.264], ["Ga", 0.279, 0.0057, 0.9298], ["O", 0.4045, 0.081, 0.3109], ["Ga", 0.3418, 0.6053, 0.5351], ["Ga", 0.5014, 0.1021, 0.9354], ["Ga", 0.4553, 0.5979, 0.0712], ["O", 0.591, 0.8545, 0.8287], ["O", 0.0047, 0.1734, 0.6599], ["O", 0.0675, 0.5476, 0.4824], ["O", 0.2154, 0.9834, 0.2246], ["Ga", 0.9477, 0.7866, 0.2459], ["O", 0.1039, 0.7541, 0.5458], ["O", 0.8117, 0.694, 0.2559], ["O", 0.337, 0.4173, 0.3155], ["N", 0.7109, 0.3178, 0.1482], ["N", 0.912, 0.9404, 0.2681], ["O", 0.8914, 0.4127, 0.3006], ["Ga", 0.3372, 0.7598, 0.9567], ["O", 0.9496, 0.3851, 0.0423], ["N", 0.123, 0.7765, 0.8058], ["O", 0.9425, 0.9008, 0.9035], ["Ga", 0.0357, 0.6469, 0.825], ["Ga", 0.4297, 0.6839, 0.2933], ["O", 0.3449, 0.8098, 0.8136], ["O", 0.6565, 0.8699, 0.2302], ["Ga", 0.4718, 0.1151, 0.4584], ["O", 0.6363, 0.0752, 0.2445], ["O", 0.1205, 0.3832, 0.6545], ["N", 0.3955, 0.0376, 0.5702], ["O", 0.9059, 0.1812, 0.8889], ["Si", 0.4487, 0.3464, 0.3381], ["Ga", 0.685, 0.7315, 0.1656], ["Ga", 0.3791, 0.1614, 0.1785], ["O", 0.0166, 0.1393, 0.313], ["Ga", 0.4673, 0.8977, 0.7484], ["Ga", 0.9262, 0.9721, 0.1125], ["Ga", 0.3581, 0.9376, 0.3164], ["Ga", 0.1646, 0.7856, 0.4117], ["O", 0.5538, 0.648, 0.1964], ["O", 0.7069, 0.2702, 0.4043], ["N", 0.1121, 0.7442, 0.2624], ["Ga", 0.2735, 0.5367, 0.8259], ["Ga", 0.0325, 0.0293, 0.5977], ["O", 0.91, 0.6485, 0.9038], ["N", 0.6207, 0.0671, 0.4693], ["Ga", 0.2056, 0.8406, 0.168], ["N", 0.4065, 0.0369, 0.8214], ["N", 0.4838, 0.6401, 0.4489], ["O", 0.5641, 0.9665, 0.0138], ["Si", 0.574, 0.5259, 0.4612], ["O", 0.3257, 0.6087, 0.9546], ["Ga", 0.772, 0.6952, 0.4073], ["Si", 0.5014, 0.3895, 0.8947], ["O", 0.4951, 0.2662, 0.961], ["O", 0.9548, 0.8137, 0.0932], ["O", 0.6479, 0.1359, 0.8568], ["Ga", 0.5363, 0.7874, 0.5032], ["O", 0.2674, 0.657, 0.4062], ["O", 0.4857, 0.7535, 0.0051], ["Ga", 0.2336, 0.3448, 0.554], ["Si", 0.2408, 0.7734, 0.7272], ["Si", 0.0495, 0.9037, 0.8181], ["O", 0.9773, 0.6138, 0.6673], ["N", 0.7448, 0.2049, 0.6245], ["O", 0.683, 0.8088, 0.4554], ["O", 0.0094, 0.9658, 0.4626], ["O", 0.598, 0.377, 0.7972], ["N", 0.7114, 0.7804, 0.018]]}, "structure_after_r2scan": {"lattice_angstrom": [[11.861, 0.184, 0.06], [0.184, 11.891, -0.007], [0.06, -0.007, 11.903]], "sites_fractional": [["O", 0.3307, 0.6009, 0.1842], ["O", 0.1807, 0.0781, 0.5578], ["O", 0.4726, 0.7996, 0.6343], ["O", 0.4953, 0.2398, 0.6795], ["Ga", 0.1237, 0.2494, 0.7336], ["Si", 0.9465, 0.0299, 0.3679], ["Ga", 0.9789, 0.465, 0.6467], ["Ga", 0.6573, 0.2158, 0.2578], ["O", 0.4036, 0.4346, 0.8052], ["O", 0.2447, 0.8887, 0.6477], ["Ga", 0.8632, 0.7827, 0.964], ["Si", 0.0168, 0.6589, 0.5347], ["Si", 0.7346, 0.1462, 0.4965], ["O", 0.5725, 0.4654, 0.5851], ["O", 0.1497, 0.3201, 0.4253], ["O", 0.9042, 0.3803, 0.7588], ["O", 0.5534, 0.4315, 0.3634], ["Ga", 0.7914, 0.3959, 0.4222], ["Ga", 0.1921, 0.6067, 0.2746], ["Ga", 0.213, 0.3517, 0.2841], ["O", 0.9933, 0.9382, 0.6913], ["Ga", 0.9488, 0.3394, 0.9008], ["Ga", 0.0425, 0.1226, 0.9327], ["Ga", 0.0208, 0.4211, 0.4012], ["N", 0.1343, 0.0187, 0.8568], ["Ga", 0.7793, 0.0967, 0.9238], ["Ga", 0.5674, 0.3543, 0.1019], ["Ga", 0.6394, 0.9417, 0.365], ["N", 0.4934, 0.2702, 0.2195], ["O", 0.0396, 0.082, 0.0836], ["O", 0.4926, 0.8859, 0.3927], ["N", 0.9093, 0.385, 0.5252], ["O", 0.8591, 0.0877, 0.4629], ["Ga", 0.8829, 0.2704, 0.6391], ["O", 0.339, 0.4522, 0.5729], ["Si", 0.2762, 0.9801, 0.5536], ["O", 0.1313, 0.5254, 0.8322], ["O", 0.9159, 0.7047, 0.4564], ["Ga", 0.4619, 0.3909, 0.6563], ["Si", 0.5904, 0.8324, 0.9598], ["O", 0.2492, 0.8705, 0.0231], ["N", 0.7929, 0.036, 0.0582], ["O", 0.2843, 0.6515, 0.6807], ["Ga", 0.6414, 0.233, 0.738], ["Ga", 0.6722, 0.9757, 0.127], ["Ga", 0.3816, 0.1353, 0.6954], ["Ga", 0.1232, 0.1096, 0.2123], ["O", 0.2283, 0.2236, 0.1994], ["Ga", 0.8491, 0.3746, 0.1537], ["O", 0.2698, 0.2467, 0.6772], ["O", 0.0946, 0.2658, 0.8849], ["O", 0.3652, 0.0938, 0.0408], ["O", 0.44, 0.2618, 0.4497], ["O", 0.2651, 0.9034, 0.4386], ["O", 0.7127, 0.5434, 0.4353], ["O", 0.3538, 0.8091, 0.2315], ["N", 0.522, 0.4712, 0.009], ["O", 0.1152, 0.4736, 0.2645], ["Ga", 0.2763, 0.0071, 0.929], ["O", 0.402, 0.0803, 0.3138], ["Ga", 0.3386, 0.6067, 0.5316], ["Ga", 0.4985, 0.101, 0.936], ["Ga", 0.451, 0.5961, 0.0725], ["O", 0.5903, 0.8531, 0.8279], ["O", 0.0069, 0.1767, 0.6618], ["O", 0.071, 0.5438, 0.4806], ["O", 0.2104, 0.9832, 0.2337], ["Ga", 0.9429, 0.7837, 0.2401], ["O", 0.1113, 0.7508, 0.541], ["O", 0.8134, 0.6868, 0.2513], ["O", 0.3416, 0.4161, 0.321], ["N", 0.7116, 0.3135, 0.1503], ["N", 0.9044, 0.9388, 0.2713], ["O", 0.8916, 0.41, 0.2994], ["Ga", 0.3363, 0.762, 0.9557], ["O", 0.9406, 0.3954, 0.0391], ["N", 0.121, 0.7811, 0.803], ["O", 0.9325, 0.9074, 0.8929], ["Ga", 0.0381, 0.6506, 0.8196], ["Ga", 0.4185, 0.6738, 0.297], ["O", 0.3424, 0.8156, 0.8138], ["O", 0.6574, 0.8623, 0.2302], ["Ga", 0.4781, 0.1082, 0.458], ["O", 0.6359, 0.0684, 0.2468], ["O", 0.1131, 0.3853, 0.6544], ["N", 0.401, 0.037, 0.5744], ["O", 0.8985, 0.1841, 0.8931], ["Si", 0.4543, 0.3422, 0.3414], ["Ga", 0.6803, 0.723, 0.1638], ["Ga", 0.3803, 0.161, 0.1808], ["O", 0.0115, 0.1368, 0.3147], ["Ga", 0.4669, 0.8991, 0.7473], ["Ga", 0.9235, 0.9773, 0.1169], ["Ga", 0.3619, 0.9349, 0.3176], ["Ga", 0.1292, 0.8311, 0.4127], ["O", 0.5497, 0.6422, 0.1972], ["O", 0.7205, 0.2571, 0.4018], ["N", 0.1074, 0.7545, 0.2676], ["Ga", 0.2794, 0.541, 0.8231], ["Ga", 0.0393, 0.0369, 0.5927], ["O", 0.912, 0.6533, 0.9002], ["N", 0.6302, 0.0605, 0.4712], ["Ga", 0.2079, 0.842, 0.1712], ["N", 0.4039, 0.0382, 0.8232], ["N", 0.486, 0.6372, 0.4515], ["O", 0.5611, 0.9644, 0.0145], ["Si", 0.5761, 0.5219, 0.4629], ["O", 0.326, 0.6114, 0.9522], ["Ga", 0.7766, 0.6866, 0.4043], ["Si", 0.5078, 0.3883, 0.895], ["O", 0.4946, 0.2643, 0.9608], ["O", 0.9529, 0.8196, 0.0889], ["O", 0.6463, 0.1251, 0.8539], ["Ga", 0.5365, 0.7833, 0.5022], ["O", 0.2767, 0.6511, 0.3977], ["O", 0.4844, 0.7529, 0.0042], ["Ga", 0.2281, 0.3473, 0.5545], ["Si", 0.2409, 0.7801, 0.7255], ["Si", 0.0459, 0.9094, 0.813], ["O", 0.9773, 0.6186, 0.6628], ["N", 0.7464, 0.2045, 0.6261], ["O", 0.6856, 0.8006, 0.4554], ["O", 0.0287, 0.9555, 0.453], ["O", 0.6126, 0.3717, 0.807], ["N", 0.7101, 0.7782, 0.0177]]}, "run_times": ["r²SCAN and HSE06 on the channel in our DFT code, 2 runs (3 to 12 atoms): 17 to 235 s each on 16 vCPUs (AMD EPYC, Intel Xeon).", "melt, quench and vibrations of the glass with PET-MAD, 6 runs (125 atoms): 1,916 to 2,799 s each on 4 vCPUs (AMD EPYC).", "r²SCAN relaxation of the glass in our DFT code, 6 runs (125 atoms): 270 to 774 s each on 16 vCPUs (AMD EPYC, Intel Xeon).", "levels of the glass in our DFT code, once with HSE06 and twice with dielectric-dependent PBE0, 6 runs (125 atoms): 382 to 780 s each on 16 vCPUs (AMD EPYC).", "melt and quench of the film with PET-MAD, 16 runs (183 atoms): 1,636 to 3,829 s each on 4 vCPUs (AMD EPYC, Intel Xeon).", "relaxation of the sheet on the film with PET-MAD and D3, 16 runs (219 atoms): 461 to 968 s each on 4 vCPUs (AMD EPYC, Intel Xeon).", "r²SCAN+rVV10 relaxation of the stack in our DFT code, 16 runs (219 atoms): 124 to 299 s each on 16 vCPUs (AMD EPYC, Intel Xeon)."]}